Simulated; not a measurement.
{"formula": "YScPt2", "space_group": "Amm2", "property": "optical response and colour of a metal", "method": {"name": "r²SCAN", "program": "dft", "known_error": "In our tests on 21 metals, its reflectance near 633 nm missed the measured one by 4 percentage points in the median, but by 19 to 28 in copper, TiN and AuAl₂, and in an earlier test by 38 in VN."}, "notes": ["The spectrum is that of independent particles, without local fields or spin–orbit coupling. The free electrons' damping isn't calculated, but taken as 0.1 eV. The transitions between bands are smeared by 0.1 eV, and their lifetimes, which would smooth peaks and dips, are left out.", "A reflectance is a flat surface's at normal incidence, and the colour is that of its mirror reflection in daylight. They and ε are means over polarisations. The film is free-standing and has that mean ε, and the sunlight is AM1.5G. The sphere is far smaller than the wavelength, and a value for a range is a mean over photon energy. The dip is the lowest clear local minimum from 390 to 750 nm, and its place is only rough.", "The lowest plasmon is taken as the first energy at which ε₁ rises through zero with an ε₂ under 2, or under 5 if that zero is sharp. The strongest peak of energy loss can lie far higher. Over 8 eV ε₁ often grazes zero, so the plasmon can be many eV wide, and another zero could have counted. Its energy hasn't been tested against measurement."], "structure": {"cell": {"a": 4.416, "b": 3.615, "c": 10.232}, "sites": [["Y", "2a", 0, 0, 0], ["Sc", "2b", 0.5, 0, 0.2775], ["Pt", "2a", 0, 0, 0.7291], ["Pt", "2b", 0.5, 0, 0.5546]], "relaxed_in": "r²SCAN", "starting_structure": "a calculated one from the Alexandria database"}, "values": {"unscreened_plasma_energy_of_free_electrons_eV": 4.56, "least_unscreened_plasma_energy_over_polarisations_eV": 3.49, "polarisation_of_plasmon_and_onset": "along a", "lowest_plasmon_eV": 11.81, "interband_onset_eV": null, "reflectance_percent": {"450 nm": 48, "550 nm": 52, "633 nm": 48, "650 nm": 46}, "permittivity_at_633_nm": {"ε1": 5.6, "ε2": 17}, "dip_in_reflectance": {"wavelength_nm": 700, "reflectance_percent": 44}, "interband_ε2": {"0.5 eV": 59, "0.75 eV": 39, "1 eV": 18, "1.25 eV": 17, "1.5 eV": 13, "2 eV": 18, "3 eV": 13, "5 eV": 8.3}, "colour_CIELAB": {"L*": 77, "a*": -3, "b*": 2, "C*": 4}, "sunlight_absorbed_by_an_opaque_piece_percent": 45, "daylight_through_a_10_nm_film_percent": 25, "width_of_hyperbolic_range_eV": 0.0, "absorption_of_a_small_sphere_in_water_um2_per_um3": {"400 to 700 nm": 16, "700 to 1350 nm": 8.0}, "mean_interband_ε2_from_800_to_2500_nm": 26}, "ground_state": {"method": "r²SCAN", "program": "dft", "energy_above_hull_meV_per_atom": 61, "magnetic_order": "none"}, "notes_on_the_results": {"notes": ["The free electrons' plasma energy is 4.56 eV (5.2 along a, 4.8 along b and 3.5 along c). The plasmon is given for light polarised along a, where the crystal conducts best. That polarisation's ε₁ first rises through zero at 1.50 eV, but with an ε₂ of 9.1 that is too damped to count as a plasmon. The lowest zero that is sharp, or has little loss, is the plasmon at 11.81 eV.", "Up to 8 eV, the mean ε₂ of the transitions between bands has local peaks of 18 at 2.2 eV and 12 at 4.3 eV. For light polarised along a, the ε₂ of the transitions between bands is already over 1 at 0.3 eV, the lowest energy that is looked at, so no onset is given. A clear window, in which it stays under 1 just above the plasmon, is looked for only where the plasmon lies under 5 eV.", "At 633 nm, depending on the polarisation, it reflects 44% along a, 54% along b and 45% along c, a contrast of 10 points.", "Between 0.5 and 5 eV, a small sphere of it in water absorbs with its most prominent peak at 1.44 eV, where its cross-section for each volume is 12 μm² per μm³ and ε is −2.2 + 9.0i for the polarisation that absorbs most. By 5 eV that cross-section has risen further, to 64. The sphere's plasmon needs ε₁ near −3.5 and a small ε₂.", "From 1.96 eV to 4.84 eV, ε₁ is negative for one polarisation and positive for another, and that is the widest of several such stretches. But to count as hyperbolic it has to be larger in size than ε₂ in both, and no such range is 0.05 eV wide. Within that stretch it comes nearest at 3.72 eV, where ε is −2.8 + 11i along a, 1.5 + 7.4i along b and 2.8 + 9.5i along c.", "The remaining notes are on the crystal's structure and ground state.", "The crystal lies 61 meV per atom above another structure of this formula, one from our own calculations in space group Cmcm."]}, "run_times": {"this_property": ["r²SCAN single point with independent-particle optics (4 atoms, 756 k-points, 378-point k-mesh for the optics, 76 bands, k·p interpolation between the k-points): 36 s on 4 vCPUs (AMD EPYC)."]}}